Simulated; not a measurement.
{"formula": "K6CoSe4", "space_group": "P6_3mc", "property": "electronic permittivity and Born charges", "method": {"name": "HSE06 perturbation theory, with the ions held, on the structure from r²SCAN+rVV10, in its magnetic order", "program": "dft", "known_error": "In our tests of HSE06 on 15 magnetic insulators, beside four in which it gave no value or didn't finish, the electronic permittivity was typically 6% from the measured one, and no crystal's mean error was much over 10%, except in two compounds of Eu, whose values were 20 and 51% too high."}, "notes": ["The indices and the reflectance, at normal incidence, hold well below the gap and above the vibrations, and the polarisability is by Clausius and Mossotti's relation. A single permittivity is a mean over directions, and the single index and the reflectance follow from the mean electronic permittivity. The principal indices are listed lowest first, and the birefringence is their spread.", "Tensors have x along a and y in the plane of a and b, and a Born tensor is that of the atom at its site's listed position, with a row for each direction of the field. An element's sites are numbered in the structure's order.", "The structure's stability wasn't tested in HSE06.", "The remaining notes are on the crystal's structure and ground state.", "Without a U, the gap in r²SCAN+rVV10 of a compound with moments on an open d shell can be several times too narrow.", "r²SCAN+rVV10 can choose the wrong magnetic order, or give one to a crystal that really has none."], "values": {"electronic_permittivity": 3.59, "refractive_index": 1.89, "principal_refractive_indices": [1.887, 1.887, 1.909], "birefringence": 0.022, "reflectance_below_the_gap": 0.095, "electronic_polarisability_Å3_per_formula_unit": 38.2, "electronic_permittivity_tensor": [[3.56, 0, 0], [0, 3.56, 0], [0, 0, 3.64]], "born_charges_e": [{"site": "K1", "mean": 1.06, "tensor": [[1.01, 0.14, -0.07], [0.14, 1.17, 0.04], [-0.15, 0.08, 0.99]]}, {"site": "K2", "mean": 1.04, "tensor": [[1.15, -0.27, -0.15], [-0.27, 0.84, 0.09], [-0.07, 0.04, 1.15]]}, {"site": "Co", "mean": 1.42, "tensor": [[1.41, 0, 0], [0, 1.41, 0], [0, 0, 1.44]]}, {"site": "Se1", "mean": -1.9, "tensor": [[-1.59, 0, 0], [0, -1.59, 0], [0, 0, -2.52]]}, {"site": "Se2", "mean": -1.94, "tensor": [[-2.12, 0.17, -0.26], [0.17, -1.92, 0.15], [-0.23, 0.13, -1.77]]}]}, "structure": {"cell": {"a": 10.106, "c": 7.803}, "sites": [["K", "6c", 0.147, 0.853, 0], ["K", "6c", 0.4736, 0.5264, 0.3174], ["Co", "2b", "1/3", "2/3", 0.7021], ["Se", "2b", "1/3", "2/3", 0.0201], ["Se", "6c", 0.198, 0.802, 0.6028]], "relaxed_in": "r²SCAN+rVV10", "starting_structure": "a calculated one from the Materials Project"}, "ground_state": {"method": "r²SCAN+rVV10", "program": "dft", "energy_above_hull_meV_per_atom": 0, "magnetic_order": "antiferromagnetic"}, "run_times": {"this_property": ["HSE06 single point (22 atoms, 12 k-points, spin-polarised): 88 s on 16 vCPUs (AMD EPYC).", "HSE06 DFPT permittivity and Born charges with their ground state (22 atoms, 12 k-points, further k-points of its own for the field's response, spin-polarised): 11 min on 32 vCPUs (AMD EPYC).", "Together these used 6.3 vCPU-hours."]}}